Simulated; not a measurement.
{"formula": "Sr2ZrIrO6", "space_group": "I4/m", "property": "electric field gradients and quadrupole couplings", "method": {"name": "r²SCAN", "program": "dft", "known_error": "These runs use the DFT code's usual PAW data, as the ground state did."}, "notes": ["The gradients are for atoms at rest. Vzz is the tensor's principal value of largest size. A coupling is the size of eQVzz/h, for the isotope's tabulated quadrupole moment Q (Stone, IAEA, INDC(NDS)-0833, 2021). A site's number counts its element's sites in the structure's order.", "Spin–orbit coupling is left out, which can move the gradients at and beside Ir. In our tests it moved some heavy elements' by next to nothing, and Bi's in Bi₂Se₃ by over half.", "The gradients are those of the magnetic state, whose order, uneven filling of the orbitals or slight distortion can give a site a gradient or an asymmetry that the structure's symmetry forbids. Where it makes a site's atoms differ, the largest is given. An NQR line leaves out the hyperfine field of that order, which would split it.", "The gradient at Ir depends on how its open d shell is filled, which spin–orbit coupling, left out here, can change. In our tests on four salts of Fe with nearly degenerate d orbitals, the splittings were mostly 1.6 to 3 times too large.", "The remaining notes are on the crystal's structure and ground state.", "Without a U, r²SCAN can turn an insulating oxide or halide with moments into a metal.", "The magnetic orders were compared without spin–orbit coupling, which is strong on Ir, and can change which is lowest.", "r²SCAN can give a metal moments that are too large, or that the real one lacks, and can choose the wrong order."], "caution": "Some of these results are doubtful; see the notes after them.", "structure": {"cell": {"a": 5.663, "c": 8.141}, "sites": [["Sr", "4d", 0, 0.5, 0.25], ["Zr", "2a", 0, 0, 0], ["Ir", "2b", 0, 0, 0.5], ["O", "4e", 0, 0, 0.2538], ["O", "8h", 0.2142, 0.2959, 0]], "relaxed_in": "r²SCAN", "starting_structure": "a calculated one, made by putting other elements into a structure from the Materials Project or the Crystallography Open Database and relaxing it with the learned potential PET-OMat"}, "values": {"sites": {"Sr": {"Vzz_1e21_V_per_m2": -3.64, "asymmetry": 0.0, "isotope": "87Sr", "quadrupole_coupling_size_MHz": 26.8, "highest_NQR_line_MHz": 4.47}, "Zr": {"Vzz_1e21_V_per_m2": 0.16, "asymmetry": 0.0, "isotope": "91Zr", "quadrupole_coupling_size_MHz": 0.684, "highest_NQR_line_MHz": 0.205}, "Ir": {"Vzz_1e21_V_per_m2": -6.07, "asymmetry": 0.0, "Vzz_axis": "along c (towards a neighbouring O)", "isotope": "191Ir", "quadrupole_coupling_size_MHz": 120, "highest_NQR_line_MHz": 59.8}, "O1": {"Vzz_1e21_V_per_m2": 6.63, "asymmetry": 0.0, "isotope": "17O", "quadrupole_coupling_size_MHz": 4.11, "highest_NQR_line_MHz": 1.23}, "O2": {"Vzz_1e21_V_per_m2": 6.81, "asymmetry": 0.08, "isotope": "17O", "quadrupole_coupling_size_MHz": 4.22, "highest_NQR_line_MHz": 1.26}}}, "ground_state": {"method": "r²SCAN", "program": "dft", "energy_above_hull_meV_per_atom": 0, "magnetic_order": "ferromagnetic"}, "notes_on_the_results": {"notes": ["At Ir, a coarser mesh of k-points changes the gradient by 5%.", "By Löwdin's projections in the DFT code, Ir's d orbitals hold 7.00 electrons, and dxy + dx²−y² − (dxz + dyz)/2 − dz² is −0.12, with z along the axis of Vzz. These counts move charge from anions to cations, so they compare only between sites with like neighbours, and to about 0.03 electron. A positive imbalance makes Vzz more positive, but uneven p orbitals, which aren't counted, often outweigh it.", "The gradient at Ir is less sure than the known error says.", "At Sr, Zr, O1 and O2, a coarser mesh of k-points may change the gradient by up to a quarter, or by 0.04 × 10²¹ V/m² where it is small.", "The remaining notes are on the crystal's structure and ground state.", "The Ir ions lie on a symmetry axis and, by a rough count from the net moment, may have their d level partly filled. Uniform strains that split it led to no clearly lower state, but no run started from a Jahn–Teller distortion that alternates from ion to ion. So r²SCAN could have missed a gap that needs such a distortion, or an order of the orbitals or charges."]}, "run_times": {"this_property": ["r²SCAN single point with electric field gradients (10 atoms, 2,800 k-points, spin-polarised): 44 s on 16 vCPUs (Intel Xeon).", "r²SCAN single point with electric field gradients on a coarser k-mesh as a check (10 atoms, 11×11×11 k-mesh, spin-polarised): 2.0 min on 4 vCPUs (Intel Xeon).", "r²SCAN single point (10 atoms, 1,024 k-points, spin-polarised): 32 s on 16 vCPUs (AMD EPYC).", "Together these used 28 vCPU-minutes."]}}